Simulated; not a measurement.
{"film": "amorphous InGaZnO₄", "defect": "an oxygen vacancy", "method": "Plane-wave PAW DFT in VASP 6.6.1, with the potentials In_d, Ga_d_GW, Zn, O and H, at 450 eV, in a periodic amorphous cell of about 72 metal atoms, made self-consistent at the one k-point (¼, ¼, ¼). Each run begins with a rough one in PBEsol, which in a charged cell gives a BRMIX warning, as it starts from neutral atoms. Every run is a single point at a structure that r²SCAN relaxed in our DFT code, in a cell that a learned potential had quenched. A defect's structure is a minimum from a search about one site. It needn't be the lowest there, nor its charge the stable one. The cell has one defect for about 100 O, and a uniform background cancels any charge. Its O are matched to the perfect film's by the least movement, which also names any vacant site, and a distance from the defect is from the nearest of that site and its H. The O K edge is the absorption of X-rays by one O's 1s electron, in the dipole approximation, as the mean of three polarisations. The cell is made self-consistent, without spin, with a whole 1s electron or half of one taken from that O and from the cell, in the meta-GGA r²SCAN or LAK. With that density held, the empty levels are found at four special k-points. A line's energy is its level, plus the cost in total energy of the whole hole in the same functional, plus one constant for each method, which puts crystalline ZnO's highest peak at 537.6 eV, the median of seven published spectra, which span 1.1 eV. Lines are Gaussians, 1 eV wide at half height, and there are no vibrations or excitations of a second electron. Everything is for 528 to 548 eV. The edge is where the cross-section first reaches 0.25 Mb, the mean energy is weighted by it, and a peak is a maximum that stands out by 3% of the highest. An initial-state shift is the depth of r²SCAN's 1s level with no hole, less the mean in the perfect cell. For that, the levels of the half of the atoms that lie furthest from the defect are aligned with the perfect cell's. The O is the hydroxyl's, or at a vacancy the one within 4 Å whose level the vacancy changes most, up or down. It's compared with the O at the same site of the perfect film. A film's spectrum would be the mean over all its O. The initial-state shifts aren't corrected for the charged defect's periodic images or background. In, Ga and Zn count as bonded to O within 2.65, 2.35 and 2.5 Å, and to H within 2.45, 2.2 and 2.25, and H to O within 1.3.", "film's_making": "The film is modelled by 8 cubic, periodic and stoichiometric cells of 168 atoms, with no surface and no hydrogen of their own. A learned potential cooled each from a melt, at 10 K/ps from 1,900 to 700 K, at no pressure. r²SCAN relaxed the cells to zero pressure, though a cube keeps a shear stress of about 1 GPa, and aged them: it put a vacancy (neutral, and +2) or a proton at each O, or a hydride beside each metal atom, relaxed, undid that and relaxed again, and kept any form that was over 0.04 eV lower with no O–O or metal–metal bond. A wider search can still find lower ones. A sputtered or ALD film isn't made so, and its structure may differ.", "known_errors": "At three sites in r²SCAN with a whole hole, a 3×3×3 mesh in place of the four k-points changed the cross-section by 1% on average, and moved the edge and peaks by at most 0.1 eV, though a faint peak can come or go. No larger cell was tried, and no second code has repeated a spectrum.", "lab_check": "Six measured peaks of crystalline β-Ga₂O₃, In₂O₃ and Mg(OH)₂ were compared with our nearest ones. On the scale that we had fixed beforehand, from the highest peaks of ZnO and MgO, r²SCAN's with a whole hole were 1.0 eV off on average, or 30% of the peaks' spacing, which misses our bar of 15%. That matched different peaks of MgO, so after seeing the spectra we set the scale here on ZnO alone. On it the miss is 0.5 eV (15%) with a whole hole in either functional, which is no fresh test. Half a hole does as well on the oxides, but gives no separate first peak in the hydroxide. The heights weren't checked, and we found no measured spectrum of a film like these or of a defect.", "series": "O K edges: oxygen vacancies in amorphous InGaZnO₄", "cell": {"name": "cell 1, site 77", "atoms_with_no_defect": "In24 Ga24 Zn24 O96", "side_Å": 12.93, "film's_density_g/cm³": 5.84}, "charge": "+2", "metals_about_the_vacant_site_in_the_perfect_film": "In2Zn2", "atoms_within_4_Å_of_the_defect_or_described_below,_by_their_numbers_in_this_cell,_xyz_in_Å": "the vacant site: 0.00 0.00 0.00; Zn 49: -0.46 -0.74 -2.03; O 95: 1.63 0.46 1.44; In 15: 1.50 1.66 -0.47; O 145: -2.00 -0.06 -1.21; In 8: 0.57 -1.32 1.88; O 130: -0.43 2.34 0.10; Zn 60: -2.10 1.44 0.08; O 135: -1.04 -2.45 1.12; O 144: 2.09 -2.21 0.52; O 101: 0.44 -2.39 -2.03; Zn 69: 3.30 -0.68 0.53; O 108: 3.27 0.68 -0.82; O 99: -1.01 -1.01 3.30; O 143: 0.17 0.02 -3.64; O 112: 1.13 2.55 -2.43; Zn 64: -3.26 -1.65 -0.98; Ga 31: -0.06 3.70 1.26; O 123: -3.37 1.49 1.51", "O": "atom 145", "is": "the most changed O within 4 Å", "neighbours_(and_how_many_O_each_metal_has)": "Zn at 1.88 Å (3 O), Zn at 1.98 Å (4 O), Zn at 2.05 Å (4 O), Zn at 2.12 Å (4 O)", "from_the_defect_Å": 2.34, "in_the_perfect_film": "Zn at 1.89 Å (3 O), Zn at 1.98 Å (4 O), Zn at 2.00 Å (4 O), Zn at 2.00 Å (4 O)", "moved_from_there_Å": 0.39, "initial-state_shift_in_r²SCAN_eV": 0.47, "of_which_the_change_from_the_perfect_film_eV": 0.72, "absorption_in_the_perfect_film": {"cross-section_in_Mb_at_every_0.5_eV_from_528_eV": {"r²SCAN, whole hole": "0.00 0.00 0.00 0.00 0.00 0.02 0.06 0.16 0.28 0.42 0.58 0.67 0.70 0.77 0.87 0.89 0.84 0.79 0.81 0.89 0.92 0.80 0.67 0.65 0.65 0.62 0.59 0.53 0.50 0.47 0.39 0.33 0.32 0.34 0.38 0.38 0.36 0.33 0.33 0.33 0.34", "r²SCAN, half a hole": "0.00 0.00 0.00 0.00 0.01 0.05 0.10 0.19 0.31 0.46 0.54 0.56 0.64 0.73 0.82 0.86 0.89 0.93 0.96 1.02 1.03 0.92 0.84 0.84 0.84 0.84 0.76 0.70 0.67 0.57 0.48 0.43 0.43 0.47 0.48 0.45 0.40 0.38 0.38 0.39 0.38", "LAK, whole hole": "0.00 0.00 0.00 0.00 0.01 0.03 0.11 0.22 0.33 0.46 0.60 0.62 0.64 0.76 0.87 0.86 0.81 0.77 0.80 0.88 0.86 0.73 0.62 0.61 0.61 0.59 0.55 0.50 0.48 0.44 0.37 0.32 0.32 0.35 0.37 0.37 0.34 0.31 0.32 0.32 0.34"}, "peaks_in_eV_(and_Mb)": {"r²SCAN, whole hole": "535.3 (0.90), 537.8 (0.92), 545.3 (0.38)", "r²SCAN, half a hole": "537.8 (1.04), 544.9 (0.48)", "LAK, whole hole": "535.2 (0.88), 537.7 (0.89), 545.1 (0.38)"}, "edge_eV": {"r²SCAN, whole hole": 531.88, "r²SCAN, half a hole": 531.77, "LAK, whole hole": 531.64}, "mean_energy_eV": {"r²SCAN, whole hole": 538.73, "r²SCAN, half a hole": 539.05, "LAK, whole hole": 538.63}}, "absorption_with_the_defect": {"cross-section_in_Mb_at_every_0.5_eV_from_528_eV": {"r²SCAN, whole hole": "0.00 0.00 0.00 0.00 0.00 0.02 0.09 0.19 0.30 0.41 0.57 0.88 1.13 1.15 1.01 0.86 0.75 0.74 0.77 0.72 0.72 0.71 0.59 0.51 0.51 0.51 0.45 0.44 0.47 0.49 0.44 0.36 0.31 0.31 0.31 0.31 0.32 0.33 0.32 0.31 0.34", "r²SCAN, half a hole": "0.00 0.00 0.00 0.00 0.01 0.05 0.15 0.27 0.33 0.38 0.52 0.73 1.01 1.18 1.09 0.98 0.90 0.93 0.96 0.95 0.95 0.86 0.73 0.68 0.67 0.63 0.59 0.59 0.62 0.61 0.53 0.42 0.39 0.38 0.39 0.37 0.36 0.36 0.35 0.35 0.37", "LAK, whole hole": "0.00 0.00 0.00 0.00 0.01 0.05 0.13 0.22 0.34 0.45 0.65 0.97 1.11 1.04 0.91 0.80 0.71 0.74 0.74 0.69 0.71 0.68 0.54 0.48 0.49 0.49 0.43 0.41 0.44 0.47 0.44 0.36 0.31 0.30 0.31 0.31 0.30 0.31 0.30 0.30 0.33"}, "peaks_in_eV_(and_Mb)": {"r²SCAN, whole hole": "534.3 (1.17), 537.0 (0.77), 542.4 (0.49)", "r²SCAN, half a hole": "534.5 (1.18), 536.9 (0.96), 542.2 (0.63)", "LAK, whole hole": "534.0 (1.11), 536.7 (0.75), 542.5 (0.47)"}, "edge_eV": {"r²SCAN, whole hole": 531.78, "r²SCAN, half a hole": 531.42, "LAK, whole hole": 531.63}, "mean_energy_eV": {"r²SCAN, whole hole": 538.34, "r²SCAN, half a hole": 538.57, "LAK, whole hole": 538.22}}, "change_from_the_perfect_film_eV": {"edge": {"r²SCAN, whole hole": -0.1, "r²SCAN, half a hole": -0.35, "LAK, whole hole": -0.01}, "mean energy": {"r²SCAN, whole hole": -0.4, "r²SCAN, half a hole": -0.48, "LAK, whole hole": -0.41}}, "run_times": ["r²SCAN ground state, with core levels and field gradients, in VASP, 2 runs (167 to 168 atoms): 577 to 947 s each on 16 vCPUs (AMD EPYC).", "r²SCAN single point with a core hole, and its absorption at that density, in VASP, 2 runs (167 to 168 atoms): 1,985 to 2,054 s each on 16 vCPUs (AMD EPYC, Intel Xeon).", "r²SCAN single point with half a core hole, and its absorption at that density, in VASP, 2 runs (167 to 168 atoms): 1,744 to 2,657 s each on 16 vCPUs (AMD EPYC).", "LAK single point with a core hole, and its absorption at that density, in VASP, 2 runs (167 to 168 atoms): 2,155 to 2,252 s each on 16 vCPUs (AMD EPYC, Intel Xeon).", "LAK ground state, with core levels and field gradients, in VASP, 2 runs (167 to 168 atoms): 547 to 691 s each on 16 vCPUs (AMD EPYC, Intel Xeon)."]}